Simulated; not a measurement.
{"formula": "Y2CoRuGa", "space_group": "Imm2", "property": "Bader charges", "method": {"name": "r²SCAN, with Bader's analysis of the density", "program": "our DFT code", "known_error": "In our tests on over 100 crystals, our DFT code's and VASP's mean charges of an element differed by 0.01 e in the median, and by about 0.3 e at most, in perchlorates, where our DFT code's match a calculation with all the electrons."}, "notes": ["A Bader charge is not an oxidation state: in a salt it's usually smaller, and in an alloy it also counts how the atoms share the space.", "Our own script averages the atoms' charges, and gives any maximum of the density on a bond between two like atoms of a non-metal or metalloid to those atoms.", "Electrons between the atoms, as in an electride, count as an atom's unless the density has a maximum there.", "The remaining notes are on the crystal's structure and ground state.", "r²SCAN puts the magnetic metals Cr, Fe and Co too low in energy beside many of their compounds, so one that has been made can seem unstable, most of all where that element is among its competing phases.", "r²SCAN can give a metal moments that are too large, or that the real one lacks, and can choose the wrong order."], "values": {"mean_charges_e": {"Y": 1.55, "Co": -0.92, "Ru": -1.62, "Ga": -0.57}, "mean_basin_volumes_Å3": {"Y": 16.1, "Co": 19.2, "Ru": 25.5, "Ga": 20.4}}, "structure": {"cell": {"a": 4.235, "b": 8.664, "c": 5.304}, "sites": [["Y", "4d", 0, 0.3027, 0], ["Co", "2a", 0, 0, 0.2533], ["Ru", "2a", 0, 0, 0.7138], ["Ga", "2b", 0, 0.5, 0.5002]], "relaxed_in": "r²SCAN", "starting_structure": "a calculated one from the Open Quantum Materials Database"}, "ground_state": {"method": "r²SCAN", "program": "our DFT code", "energy_above_hull_meV_per_atom": 50, "magnetic_order": "ferromagnetic"}, "run_times": {"this_property": ["Our DFT code, r²SCAN single point with Bader charges (5 atoms, 960 k-points, spin-polarised): 2.0 min on 4 vCPUs (AMD EPYC)."]}}